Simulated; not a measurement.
{"formula": "Bi1.867Ga0.133Te3", "space_group": "R-3m", "property": "random alloy", "of": {"alloy": "(Bi1-xGax)2Te3", "x": 0.067}, "method": {"name": "r²SCAN+rVV10 on a special quasirandom cell of 75 atoms, at 0 K and without the entropy of mixing; the gap is HSE06's without spin–orbit coupling, self-consistent on one k-point, plus what a dense mesh adds in the end members, and with degenerate band edges averaged", "program": "The DFT code, and icet 4.0 for the arrangement", "known_error": "In our tests on 56 compounds of Tl, Pb or Bi, HSE06 without spin–orbit coupling missed the measured gap by 0.5 eV on average, and was usually too wide."}, "notes": ["In our tests two codes' mixing energies differed by up to 1.3 meV per atom, which here would be 0.05 eV in the interaction parameter.", "The cell holds only 2 Ga atoms, so it is a rough stand-in for a random alloy.", "The distances are means over each shared site's 6 nearest atoms.", "The formation energy is relative to rhombohedral Bi, α-Ga and trigonal Te."], "structure": {"cell": {"a": 4.379, "c": 31.464}, "sites": [[{"Bi": 0.933, "Ga": 0.067}, "6c", 0, 0, 0.3989], ["Te", "3a", 0, 0, 0], ["Te", "6c", 0, 0, 0.2145]], "relaxed_in": "r²SCAN+rVV10", "starting_structure": "one between the relaxed Bi2Te3 and Ga2Te3, both begun in the structure of Bi2Te3, which is a measured one from the Crystallography Open Database"}, "values": {"band_gap_eV": 0.99, "band_gap_with_spin_orbit_eV": null, "gap_type": "direct", "valence_top_at": "Γ", "conduction_bottom_at": "Γ", "bowing_at_this_x_eV": null, "end_members_gaps_in_this_structure_eV": {"Bi2Te3": 0.86}, "mixing_energy_meV_per_atom": 5.0, "interaction_parameter_eV_per_shared_site": 0.2, "formation_energy_eV_per_atom": -0.262, "density_g_per_cm3": 7.46, "volume_Å3_per_atom": 34.84, "volume_above_vegards_law_percent": 1.2, "mean_nearest_neighbour_distances_Å": {"Bi–Te": 3.16, "Ga–Te": 3.07}}, "ground_state": {"method": "r²SCAN+rVV10", "program": "dft", "energy_above_hull_meV_per_atom": 13}, "notes_on_the_results": {"notes": ["The gap with spin–orbit coupling has no value, since the coupling may have inverted r²SCAN+rVV10's bands, whose gap is 0.82 eV without it. Taken as it stands, the coupling's change of −0.72 eV would give 0.27 eV.", "The bowing has no value, since Ga2Te3 has no gap in this structure.", "By a learned potential, Ga2Te3 would distort in this structure and gain 89 meV per atom. Its energy and volume leave that out, while the alloy's cell was free to distort, so the mixing energy may be too low, and the departure from Vegard's law may be the distortion's.", "Among measured and predicted phases the hull is of another form of Bi2Te3 (R-3m) and Ga2Te3 (Cc), and lies 8 meV per atom below the end members in this structure, from which the mixing energy is taken.", "The structure is the supercell's average, in Bi2Te3's symmetry, and the atoms lie up to 0.64 Å from its sites. A learned potential took the relaxation's first steps, and DFT finished it."]}, "run_times": {"this_property": ["r²SCAN+rVV10 single point, 3 runs (5 atoms): from 4 s (100 k-points) to 9 s (64 k-points, spin-polarised) on 4 vCPUs, summing to 18 s.", "r²SCAN+rVV10 relaxation, 4 runs (5 atoms): from 3 s (64 k-points, 2 steps) to 19 s (338 k-points, 6 steps) on 4 vCPUs, summing to 34 s.", "r²SCAN+rVV10 single point with band energies, 2 runs (5 atoms, 144 k-points): 6 s (bands at 23 k-points) and 8 s (bands at 94 k-points) on 4 vCPUs (AMD EPYC).", "r²SCAN+rVV10+SOC single point with band energies (5 atoms, 100 k-points, bands at 6 k-points): 7 s on 4 vCPUs (AMD EPYC).", "r²SCAN+rVV10+SOC single point with band energies (5 atoms, 100 k-points, with a search for the band edges over many further k-points): 13 s on 16 vCPUs (AMD EPYC).", "The learned potential PET-MAD, first guess at the structure, which DFT may not use (5 atoms): 9 s on 4 vCPUs (Intel Xeon).", "r²SCAN+rVV10 single point, 6 runs (5 atoms): from 6 s (120 k-points) to 15 s (100 k-points, spin-polarised) on 4 vCPUs (Intel Xeon), summing to 60 s.", "r²SCAN+rVV10 relaxation, 3 runs: from 11 s (5 atoms, 722 k-points, 7 steps) to 5.5 min (75 atoms, 2×2×2 k-mesh, 6 steps) on 16 vCPUs (Intel Xeon), summing to 6.0 min.", "r²SCAN+rVV10 relaxation, 2 runs (5 atoms, 121 k-points): 13 s (5 steps) and 22 s (6 steps) on 4 vCPUs (Intel Xeon).", "r²SCAN+rVV10 single point with band energies, 2 runs: 6 s (5 atoms, 432 k-points, bands at 208 k-points) and 32 s (75 atoms, 1 k-point, bands at 1 k-point) on 16 vCPUs (Intel Xeon).", "r²SCAN+rVV10 single point with band energies (5 atoms, 15 k-points, bands at 6 k-points): 4 s on 4 vCPUs (Intel Xeon).", "The learned potential PET-MAD, relaxations of the shaken end members, with the choice of their supercell (75 atoms): 56 s on 4 vCPUs (Intel Xeon).", "HSE06 single point with band energies, 3 runs (5 atoms, bands at 6 k-points): from 20 s (121 k-points) to 31 s (15 k-points) on 16 vCPUs (Intel Xeon), summing to 74 s.", "icet and the learned potential PET-MAD, search for a special quasirandom structure, and its relaxation to start DFT from (75 atoms): 39 s on 4 vCPUs (Intel Xeon).", "r²SCAN+rVV10+SOC single point with band energies (5 atoms, 15 k-points, bands at 6 k-points): 15 s on 4 vCPUs (Intel Xeon).", "r²SCAN+rVV10+SOC single point with band energies (75 atoms, 1 k-point, bands at 1 k-point): 3.8 min on 16 vCPUs (Intel Xeon).", "HSE06 single point with unfolded bands (75 atoms, 1 k-point, bands at 1 k-point): 25 min on 32 vCPUs (Intel Xeon).", "Together these used 17 vCPU-hours.", "Of these, the runs added for a random alloy's supercell (methods run: r²SCAN+rVV10, a learned potential, HSE06, r²SCAN+rVV10+SOC) used 17 vCPU-hours.", "A calculation may also rest on runs that weren't added for it.", "Its runs, timed or not, include those on its pure end members."]}}